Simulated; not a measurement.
{"film": "amorphous ZnSnO₃", "guest": "V", "charge": "+5", "method": "Plane-wave PAW DFT in our DFT code, at Γ, in fixed periodic cells with one added atom of the guest. Many starts were proposed by a learned potential, and r²SCAN found every structure here, with a cutoff of 330 eV, coarse grids and a held total spin. Energies are single points at those structures, with a free spin and the program's search for lower electronic states, in r²SCAN, r²SCAN+rVV10 and PBEsol at 570 eV, and in HSE06 and DD-PBE0 at 510 eV. (The cutoffs are smooth, and the program's warnings quote their upper ends, 10% higher.) Another method may prefer another site, spin or path than r²SCAN's. DD-PBE0 is PBE0 with 1/ε∞ of exact exchange, here 0.24. A full shell with a wide gap was tested for a magnetic state only in r²SCAN. There is no spin–orbit coupling, and no thermal or zero-point term. A cell's highest filled and lowest empty Kohn–Sham levels are given where they lie at the guest, shifted for its images, which can put them outside the gap.", "cells": "The film is modelled by 6 periodic cells, with no surface, which were chosen from 8 for a low energy and a wide gap. First the learned potential PET-MAD-S 1.6 quenched them from the melt at a median rate of about 60 K/ps, with springs to keep hot anions from pairing. r²SCAN, in an earlier build of our DFT code, then aged each by keeping whichever of over 100 local disturbances lowered it, and r²SCAN+rVV10 relaxed it to zero stress. This record uses 2 of them.", "check_against_measurements": "This film and charge haven't been checked. In the method's main check, which it missed, singly charged ions' barriers in SiO₂ and As₂Se₃ were about a quarter too low. Six looser comparisons were from 56% too low to 31% too high, and four disputed or doubtful measurements were missed by factors of 2 to 9.", "known_errors": "Cells' barriers scatter by a median 21% of their mean. A missed chain leaves a barrier too high, and a missed site too low. Searched twice as hard from another seed, 11 barriers under 2.8 eV moved by a mean of 7% (37% at worst). Higher ones are usually too high: 11 moved by a mean of 12% (39% at worst), mostly downwards. The RPA, at r²SCAN's structures, differed from 113 full shells' barriers by a mean of 4%, and VASP's r²SCAN from 14 barriers by 1%. In cells four times as large, 9 barriers at charge +1 moved by a mean of 1.4%, and 3 other saddles weren't found again. Real films have rarer and deeper traps, and other defects, than a few small cells do.", "film_alone": {"atoms_in_a_cell": {"O": 63, "Sn": 21, "Zn": 21}, "density_g_per_cm3": 6.42, "r²SCAN_permittivity_at_Γ_as_a_median_of_three_cells": {"static": 15.03, "optical": 4.12}, "gap_at_Γ_eV": {"r²SCAN": 1.27, "r²SCAN+rVV10": 1.23, "PBEsol": 0.72, "HSE06": 2.41, "DD-PBE0": 3.04}}, "definitions": "A cell's barrier is the highest top on the lowest chain of hops found that takes the guest from its lowest site to a site at least 10 Å away, and counts from the lowest site. The search, in r²SCAN, pulled the guest from the low sites in many directions, ran elastic bands between some of them, converged the saddles that mattered, and relaxed to both sides of each. The other methods were run only at the first site and r²SCAN's one or two highest tops, so they can miss their own highest. It's that atom's own barrier, with no field and no other defect. The charge is the whole cell's, and the barrier has no correction for its images. The film's strain energy is that of its atoms as they stand, with the guest taken away, over the untouched film. Its lasting change compares the last site with the first, each emptied and relaxed. Two of the film's atoms count as bonded up to 0.33 Å over their covalent radii's sum, unless both are Si, Ge, B or P and they share two or more N, O or C neighbours. A bond is listed as broken or made only if their distance also changes by over 0.5 Å, and a metal's contacts with metals, Si or Ge aren't listed.", "this_charge's_mean_energy_over_the_stablest_at_mid-gap_eV": {"r²SCAN": 0.0, "HSE06": 0.0}, "mean_barrier_eV": {"r²SCAN": 5.18, "r²SCAN+rVV10": 5.16, "PBEsol": 4.77, "HSE06": 5.41, "DD-PBE0": 5.41}, "methods_spread_percent_of_r²SCAN's": 12, "methods_agree_on_the_cells'_order": false, "rates": {"about": "log₁₀ of the rate a second of such a move, from each method's mean barrier, with an assumed prefactor of 10¹³ a second, no field, and the film and the charge unchanged. An error of 0.2 eV is 1.5 powers of ten at 400 °C.", "100 °C": {"r²SCAN": -57.0, "r²SCAN+rVV10": -56.7, "PBEsol": -51.4, "HSE06": -60.1, "DD-PBE0": -60.1, "r²SCAN's_slowest_and_fastest_cells": [-57.2, -56.8]}, "400 °C": {"r²SCAN": -25.8, "r²SCAN+rVV10": -25.6, "PBEsol": -22.7, "HSE06": -27.5, "DD-PBE0": -27.5, "r²SCAN's_slowest_and_fastest_cells": [-25.9, -25.7]}}, "by_cell": {"cell 1": {"search": "5 paths that a learned potential proposed, 618 pulls and 23 bands met 430 sites and 63 converged saddles, in 35,787 force calls, of which the last 2,309 gained little or nothing.", "barrier_eV": {"r²SCAN": 5.17, "r²SCAN+rVV10": 5.13, "PBEsol": 4.7, "HSE06": 5.46, "DD-PBE0": 5.44}, "r²SCAN": {"lowest_site": {"film's_bonds_changed": {"broken": {"Zn–O": 9, "Sn–O": 6}, "made": {"Zn–O": 8, "Sn–O": 6}}, "neighbours_Å": "O 1.67, O 1.69, O 1.75, O 1.89, O 2.28", "guest's_Bader_charge_e": 2.3, "cell's_moment_μB": 0, "film's_strain_energy_eV": 8.4, "atoms_within_3.6_Å_of_the_guest_xyz": "O 1.59 -0.19 0.47; O 0.13 1.02 -1.34; O -0.49 -1.50 -0.74; O -1.22 1.07 0.97; O -0.62 -1.28 1.79; O -2.64 0.21 -1.41; Zn 0.07 2.02 2.22; Zn 2.94 0.67 -0.87; O 1.18 2.87 0.94; Sn -2.51 2.04 -0.35; Zn -2.31 -0.31 2.29; Zn -0.69 -3.08 1.00; Sn 0.23 -1.99 -2.65; Sn -2.72 -1.78 -1.06; O 1.28 0.83 3.11; Zn 2.72 -1.80 1.18; Zn 0.75 3.41 -0.77; O 1.94 -2.42 -1.80; Sn 0.44 -0.91 3.45"}, "highest_top": {"distance_from_the_lowest_site_Å": 1.8, "film's_bonds_changed_since_then": {"broken": {"Sn–O": 3, "Zn–O": 6}, "made": {"Sn–O": 4, "Zn–O": 4}}, "neighbours_Å": "O 1.62, O 1.74, O 1.79, O 1.84, O 2.70", "guest's_Bader_charge_e": 2.26, "cell's_moment_μB": 0, "film's_strain_energy_eV": 11.62, "atoms_within_3.6_Å_of_the_guest_xyz": "O 0.29 -1.47 0.60; O -0.95 -0.32 -1.42; O -0.31 1.47 0.97; O 1.63 0.80 -0.34; O -2.51 -0.20 0.96; Zn -0.61 2.68 -0.61; Zn 2.48 -0.66 -1.32; Zn -1.51 0.57 2.45; Sn 1.82 1.97 1.39; O 0.18 -0.30 3.03; O 1.23 -0.58 -2.85; Sn -1.22 -2.38 -1.88; O 0.12 2.15 -2.47; Sn -0.50 0.45 -3.40; O 2.97 -1.83 0.08; O -2.43 2.16 -1.29; O -2.15 -2.78 -0.15; Zn 1.36 -3.05 1.16; O 2.70 0.30 2.27"}, "hops": [{"top_eV": 5.17, "neighbours_at_the_top_Å": "O 1.62, O 1.74, O 1.79, O 1.84, O 2.70", "next_site_eV": 3.17, "neighbours_there_Å": "O 1.68, O 1.77, O 1.84, O 1.86, O 2.19", "guest_moves_Å": 3.0, "film's_largest_move_Å": 3.3, "lesser_sites_passed": 3}, {"top_eV": 4.49, "neighbours_at_the_top_Å": "O 1.65, O 1.72, O 1.79, O 2.01, O 2.29, O 2.77", "next_site_eV": 2.64, "neighbours_there_Å": "O 1.69, O 1.73, O 1.75, O 1.91, O 2.17", "guest_moves_Å": 2.5, "film's_largest_move_Å": 1.3, "lesser_sites_passed": 1}, {"top_eV": 5.09, "neighbours_at_the_top_Å": "O 1.65, O 1.73, O 1.75, O 2.18, O 2.53, O 2.60", "next_site_eV": 1.18, "neighbours_there_Å": "O 1.69, O 1.72, O 1.86, O 1.86, O 2.11", "guest_moves_Å": 0.4, "film's_largest_move_Å": 3.4, "lesser_sites_passed": 4}, {"top_eV": 3.83, "top_is": "the highest point of a pull or a band, as no saddle converged", "neighbours_at_the_top_Å": "O 1.65, O 1.70, O 1.72, O 2.27", "next_site_eV": 1.62, "neighbours_there_Å": "O 1.67, O 1.72, O 1.74, O 1.75", "guest_moves_Å": 1.5, "film's_largest_move_Å": 0.7}, {"top_eV": 5.01, "neighbours_at_the_top_Å": "O 1.62, O 1.76, O 1.78, O 1.79", "next_site_eV": 3.52, "neighbours_there_Å": "O 1.60, O 1.84, O 1.85, O 1.89, O 2.12", "guest_moves_Å": 2.4, "film's_largest_move_Å": 2.1}, {"top_eV": 4.86, "neighbours_at_the_top_Å": "O 1.59, O 1.79, O 1.82, O 1.93, O 2.57", "next_site_eV": 3.02, "neighbours_there_Å": "O 1.68, O 1.74, O 1.90, O 2.08, O 2.11, O 2.12", "guest_moves_Å": 2.6, "film's_largest_move_Å": 2.0, "lesser_sites_passed": 2}], "film's_bonds_changed_at_the_end": {"broken": {"Sn–O": 9, "Zn–O": 15}, "made": {"Sn–O": 10, "Zn–O": 13}}, "lasting_change_in_the_film_eV": -0.36}}, "cell 2": {"search": "4 paths that a learned potential proposed, 610 pulls and 29 bands met 515 sites and 63 converged saddles, in 42,619 force calls, of which the last 2,958 gained little or nothing. It had gone on from a lower site that was found after it first ended.", "barrier_eV": {"r²SCAN": 5.2, "r²SCAN+rVV10": 5.2, "PBEsol": 4.84, "HSE06": 5.37, "DD-PBE0": 5.37}, "r²SCAN": {"lowest_site": {"film's_bonds_changed": {"broken": {"Sn–O": 7, "Zn–O": 13}, "made": {"Sn–O": 6, "Zn–O": 15}}, "neighbours_Å": "O 1.71, O 1.73, O 1.76, O 1.78, O 2.45", "guest's_Bader_charge_e": 2.32, "cell's_moment_μB": 0, "film's_strain_energy_eV": 10.2, "atoms_within_3.6_Å_of_the_guest_xyz": "O -0.59 1.59 -0.15; O 0.80 -0.69 1.38; O 0.98 -0.19 -1.45; O -1.33 -1.14 -0.34; O 1.89 1.51 0.37; O -1.45 0.95 2.19; Zn 2.54 0.25 1.82; Zn -2.84 -0.21 -1.39; Zn -0.27 2.77 -1.65; Sn 0.83 -1.81 -2.59; Zn -2.34 2.26 1.03; O 1.59 -2.88 -0.97; Zn 0.53 -2.40 2.42; O 3.44 -0.62 0.12; O -3.18 1.48 -0.53; O -1.41 -2.06 2.52; Sn 2.99 1.61 -1.18"}, "highest_top": {"distance_from_the_lowest_site_Å": 5.6, "film's_bonds_changed_since_then": {"broken": {"Sn–O": 11, "Zn–O": 19}, "made": {"Zn–O": 17, "Sn–O": 13}}, "neighbours_Å": "O 1.61, O 1.79, O 1.80, O 2.10, O 2.18, O 2.51, O 2.58", "guest's_Bader_charge_e": 2.25, "cell's_moment_μB": 0, "film's_strain_energy_eV": 12.68, "atoms_within_3.6_Å_of_the_guest_xyz": "O -1.21 0.84 -0.64; O -0.19 -1.38 1.12; O 1.03 -0.88 -1.18; O 1.36 1.50 -0.56; O -0.11 1.27 1.76; O 2.18 -0.21 1.22; O -1.76 -1.56 -1.08; Sn 1.77 -2.09 0.60; Sn 1.44 0.65 -2.62; Zn -1.82 0.51 2.47; Sn 0.64 3.08 0.58; O -3.08 -0.03 1.13; Sn -3.22 -0.28 -1.00; Sn 1.49 0.65 3.00; O -0.22 -0.23 -3.52; O -1.07 3.37 -0.53; Zn -0.99 -3.15 -1.39"}, "hops": [{"top_eV": 3.81, "top_is": "the highest point of a pull or a band, as no saddle converged", "neighbours_at_the_top_Å": "O 1.64, O 1.69, O 1.77, O 1.95, O 2.44", "next_site_eV": 1.3, "neighbours_there_Å": "O 1.67, O 1.71, O 1.84, O 1.96, O 1.98", "guest_moves_Å": 1.6, "film's_largest_move_Å": 1.6, "lesser_sites_passed": 1}, {"top_eV": 4.54, "top_is": "the highest point of a pull or a band, as no saddle converged", "neighbours_at_the_top_Å": "O 1.60, O 1.82, O 1.82, O 1.91, O 2.37, O 2.58", "next_site_eV": 2.37, "neighbours_there_Å": "O 1.64, O 1.70, O 1.75, O 1.78", "guest_moves_Å": 2.3, "film's_largest_move_Å": 3.0, "lesser_sites_passed": 4}, {"top_eV": 5.2, "neighbours_at_the_top_Å": "O 1.61, O 1.79, O 1.80, O 2.10, O 2.18, O 2.51, O 2.58", "next_site_eV": 1.57, "neighbours_there_Å": "O 1.66, O 1.66, O 1.74, O 1.80", "guest_moves_Å": 2.7, "film's_largest_move_Å": 3.3, "lesser_sites_passed": 4}, {"top_eV": 4.97, "top_is": "the highest point of a pull or a band, as no saddle converged", "neighbours_at_the_top_Å": "O 1.65, O 1.77, O 1.83, O 1.84, O 2.66", "next_site_eV": 1.5, "neighbours_there_Å": "O 1.65, O 1.70, O 1.85, O 1.98, O 2.10, O 2.56", "guest_moves_Å": 1.1, "film's_largest_move_Å": 1.4, "lesser_sites_passed": 2}, {"top_eV": 4.95, "neighbours_at_the_top_Å": "O 1.66, O 1.70, O 1.92, O 1.97, O 2.02", "next_site_eV": 2.11, "neighbours_there_Å": "O 1.65, O 1.73, O 1.75, O 1.76", "guest_moves_Å": 3.0, "film's_largest_move_Å": 4.1, "lesser_sites_passed": 10}, {"top_eV": 4.98, "neighbours_at_the_top_Å": "O 1.55, O 1.74, O 1.88, O 1.94, O 2.79", "next_site_eV": 4.68, "neighbours_there_Å": "O 1.58, O 1.75, O 1.87, O 2.04, O 2.09", "guest_moves_Å": 2.3, "film's_largest_move_Å": 2.3, "lesser_sites_passed": 3}], "film's_bonds_changed_at_the_end": {"broken": {"Zn–O": 31, "Sn–O": 17}, "made": {"Zn–O": 30, "Sn–O": 14}}, "lasting_change_in_the_film_eV": -1.47}}}, "run_times": ["further relaxations at one charge, in r²SCAN at the searches' cutoff, in our DFT code, 2 runs (106 atoms): 119 to 144 s each on one H100.", "a stretch of the search for hops, in r²SCAN at the searches' cutoff, in our DFT code, 8 runs (106 atoms): 347 to 2,837 s each on one H100.", "searches for saddles and their ends with a learned potential, and not DFT, 6 runs (106 atoms): 514 to 959 s each on one shared H100.", "saddles from proposed paths, in r²SCAN at the searches' cutoff, in our DFT code, 2 runs (106 atoms): 157 s each on one H100.", "single points in r²SCAN, with the search for lower states, in our DFT code, 9 runs (105 to 106 atoms): 102 to 999 s each on 8 vCPUs (AMD EPYC 9755).", "single points in r²SCAN, then r²SCAN+rVV10, then PBEsol, with the search for lower states, in our DFT code, 5 runs (106 atoms): 200 to 295 s each on 8 vCPUs (AMD EPYC 9755).", "single points in HSE06, then DD-PBE0, with the search for lower states, in our DFT code, 5 runs (106 atoms): 29 to 41 s each on one H100.", "relaxations of the film with the guest taken out, in r²SCAN at the searches' cutoff, in our DFT code, 3 runs (105 atoms): 361 to 1,079 s each on 4 vCPUs (AMD EPYC 9755).", "bands that could complete a lower chain, in r²SCAN at the searches' cutoff, in our DFT code (106 atoms): 39 s on one H100."]}